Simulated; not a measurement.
{"formula": "C16H18CdN12O2S2", "space_group": "P-1", "property": "electric field gradients and quadrupole couplings", "method": {"name": "r²SCAN+rVV10", "program": "dft", "known_error": "In our tests on 74 crystals, 83 quadrupole couplings of various elements lay typically 10% from the measured ones, and within 25% four times in five, though small ones can be far off."}, "notes": ["The gradients are for atoms at rest. Vzz is the tensor's principal value of largest size. A coupling is the size of eQVzz/h, for the isotope's tabulated quadrupole moment Q (Stone, IAEA, INDC(NDS)-0833, 2021). A site's number counts its element's sites in the structure's order.", "Our tests had no ²H, and no ¹⁴N in a molecule. Where water or a CH₃, NH₃ or NH₄ group turns, a measured coupling is an average, and can be far smaller.", "The remaining notes are on the crystal's structure and ground state.", "In a crystal of molecules, the gap in r²SCAN+rVV10 was typically 35 to 45% narrower than by G₀W₀ in our tests."], "caution": "Some of these results are doubtful; see the notes after them.", "structure": {"cell": {"a": 7.255, "b": 7.486, "c": 11.144, "alpha": 106.61, "beta": 94.55, "gamma": 110.99}, "sites": [["Cd", "1a", 0, 0, 0], ["C", "2i", 0.1308, 0.9982, 0.2855], ["C", "2i", 0.1781, 0.644, 0.9042], ["C", "2i", 0.184, 0.8713, 0.5115], ["C", "2i", 0.2501, 0.8318, 0.6186], ["C", "2i", 0.2629, 0.3142, 0.4053], ["C", "2i", 0.2825, 0.0671, 0.5112], ["C", "2i", 0.4048, 0.9821, 0.7151], ["C", "2i", 0.4964, 0.1757, 0.7029], ["O", "2i", 0.3123, 0.2243, 0.9811], ["N", "2i", 0.112, 0.1073, 0.2158], ["N", "2i", 0.1173, 0.7448, 0.9783], ["N", "2i", 0.1948, 0.3078, 0.2914], ["N", "2i", 0.226, 0.1226, 0.4063], ["N", "2i", 0.3468, 0.6719, 0.2086], ["N", "2i", 0.432, 0.2164, 0.6011], ["H", "2i", 0.0629, 0.7561, 0.434], ["H", "2i", 0.0809, 0.835, 0.2524], ["H", "2i", 0.1784, 0.683, 0.6271], ["H", "2i", 0.3026, 0.3138, 0.9344], ["H", "2i", 0.278, 0.5397, 0.2261], ["H", "2i", 0.2872, 0.6947, 0.1323], ["H", "2i", 0.3356, 0.4487, 0.4884], ["H", "2i", 0.4196, 0.3105, 0.0563], ["H", "2i", 0.4559, 0.9544, 0.7994], ["S", "2i", 0.2676, 0.5048, 0.8054]], "relaxed_in": "r²SCAN+rVV10", "starting_structure": "a measured one from the Crystallography Open Database"}, "values": {"sites": {"Cd": {"Vzz_1e21_V_per_m2": -7.49, "asymmetry": 0.95}, "C1": {"Vzz_1e21_V_per_m2": -2.58, "asymmetry": 0.1}, "C2": {"Vzz_1e21_V_per_m2": -3.49, "asymmetry": 0.11}, "C3": {"Vzz_1e21_V_per_m2": 1.28, "asymmetry": 0.49}, "C4": {"Vzz_1e21_V_per_m2": 3.69, "asymmetry": 0.09}, "C5": {"Vzz_1e21_V_per_m2": -2.56, "asymmetry": 0.09}, "C6": {"Vzz_1e21_V_per_m2": -2.68, "asymmetry": 0.37}, "C7": {"Vzz_1e21_V_per_m2": 1.8, "asymmetry": 0.48}, "C8": {"Vzz_1e21_V_per_m2": 2.55, "asymmetry": 0.73}, "O": {"Vzz_1e21_V_per_m2": -14.8, "asymmetry": 0.72, "isotope": "17O", "quadrupole_coupling_size_MHz": 9.18, "highest_NQR_line_MHz": 2.54}, "N1": {"Vzz_1e21_V_per_m2": -6.83, "asymmetry": 0.82, "Vzz_axis": "at 40° to its shortest bond (to C)", "isotope": "14N", "quadrupole_coupling_size_MHz": 3.37, "highest_NQR_line_MHz": 3.22}, "N2": {"Vzz_1e21_V_per_m2": -3.74, "asymmetry": 0.11, "Vzz_axis": "towards a neighbouring C", "isotope": "14N", "quadrupole_coupling_size_MHz": 1.85, "highest_NQR_line_MHz": 1.43}, "N3": {"Vzz_1e21_V_per_m2": -9.03, "asymmetry": 0.51, "Vzz_axis": "at 39° to its shortest bond (to C)", "isotope": "14N", "quadrupole_coupling_size_MHz": 4.46, "highest_NQR_line_MHz": 3.92}, "N4": {"Vzz_1e21_V_per_m2": -4.33, "asymmetry": 0.07, "Vzz_axis": "at 89° to its shortest bond (to C)", "isotope": "14N", "quadrupole_coupling_size_MHz": 2.14, "highest_NQR_line_MHz": 1.64}, "N5": {"Vzz_1e21_V_per_m2": -7.78, "asymmetry": 0.31, "Vzz_axis": "at 88° to the line to its nearest atom, an H", "isotope": "14N", "quadrupole_coupling_size_MHz": 3.84, "highest_NQR_line_MHz": 3.18}, "N6": {"Vzz_1e21_V_per_m2": -7.94, "asymmetry": 0.25, "Vzz_axis": "at 59° to its shortest bond (to C)", "isotope": "14N", "quadrupole_coupling_size_MHz": 3.92, "highest_NQR_line_MHz": 3.19}, "H1": {"Vzz_1e21_V_per_m2": 2.87, "asymmetry": 0.1, "isotope": "2H", "quadrupole_coupling_size_MHz": 0.198, "highest_NQR_line_MHz": 0.154}, "H2": {"Vzz_1e21_V_per_m2": 2.79, "asymmetry": 0.1, "isotope": "2H", "quadrupole_coupling_size_MHz": 0.193, "highest_NQR_line_MHz": 0.15}, "H3": {"Vzz_1e21_V_per_m2": 2.83, "asymmetry": 0.04, "isotope": "2H", "quadrupole_coupling_size_MHz": 0.196, "highest_NQR_line_MHz": 0.149}, "H4": {"Vzz_1e21_V_per_m2": 3.79, "asymmetry": 0.13, "isotope": "2H", "quadrupole_coupling_size_MHz": 0.262, "highest_NQR_line_MHz": 0.205}, "H5": {"Vzz_1e21_V_per_m2": 3.13, "asymmetry": 0.19, "isotope": "2H", "quadrupole_coupling_size_MHz": 0.216, "highest_NQR_line_MHz": 0.172}, "H6": {"Vzz_1e21_V_per_m2": 3.6, "asymmetry": 0.17, "isotope": "2H", "quadrupole_coupling_size_MHz": 0.249, "highest_NQR_line_MHz": 0.197}, "H7": {"Vzz_1e21_V_per_m2": 2.92, "asymmetry": 0.05, "isotope": "2H", "quadrupole_coupling_size_MHz": 0.202, "highest_NQR_line_MHz": 0.154}, "H8": {"Vzz_1e21_V_per_m2": 3.78, "asymmetry": 0.13, "isotope": "2H", "quadrupole_coupling_size_MHz": 0.261, "highest_NQR_line_MHz": 0.204}, "H9": {"Vzz_1e21_V_per_m2": 2.88, "asymmetry": 0.08, "isotope": "2H", "quadrupole_coupling_size_MHz": 0.199, "highest_NQR_line_MHz": 0.153}, "S": {"Vzz_1e21_V_per_m2": 21.3, "asymmetry": 0.06, "isotope": "33S", "quadrupole_coupling_size_MHz": 35.8, "highest_NQR_line_MHz": 17.9}}}, "ground_state": {"method": "r²SCAN+rVV10", "program": "dft", "energy_above_hull_meV_per_atom": 199, "magnetic_order": "none"}, "notes_on_the_results": {"notes": ["By Löwdin's projections, N3's p orbital along the axis of Vzz holds 1.53 electrons, and the two across it 1.11 each on average; N5's p orbital along the axis of Vzz holds 1.69 electrons, and the two across it 1.28 each on average; N6's p orbital along the axis of Vzz holds 1.60 electrons, and the two across it 1.19 each on average. These counts move charge from anions to cations, so they compare only between sites with like neighbours, and to about 0.03 electron. In our tests such counts followed large changes of a gradient, but not always those of about 10%.", "Where the asymmetry is near 1, Vzz's sign and axis say little.", "The remaining notes are on the crystal's structure and ground state.", "Its volume ends 6% smaller than in the measured structure from which it began. The calculation leaves out thermal and zero-point expansion."]}, "run_times": {"this_property": ["r²SCAN+rVV10 single point with electric field gradients (51 atoms, 75 k-points): 21 s on 16 vCPUs (AMD EPYC).", "r²SCAN+rVV10 single point (51 atoms, 75 k-points): 37 s on 16 vCPUs (AMD EPYC).", "Together these used 15 vCPU-minutes."]}}